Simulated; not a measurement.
{"formula": "Sr13Ir2", "space_group": "P-1", "property": "orbital make-up of the electronic states", "method": {"name": "r²SCAN, with Löwdin's projections of the states", "program": "our DFT code", "known_error": "In our tests on 61 crystals, our DFT code and VASP agreed within 0.05 eV on a centre and 1 point on a share nine times in ten, but another choice of orbitals often changes a share by 10 to 60% of itself, and typically moves a centre by 0.1 eV, or by 0.3 for an early metal's d and 0.7 for a metal's p."}, "notes": ["Our DFT code projects the states on free atoms' orbitals, made orthogonal by Löwdin's method, and our own script averages over energy, so counts and shares are approximate.", "The values leave out spin–orbit coupling."], "caution": "Some of these results are doubtful; see the notes after them.", "structure": {"cell": {"a": 7.476, "b": 9.634, "c": 11.37, "alpha": 64.96, "beta": 83.37, "gamma": 82.7}, "sites": [["Sr", "1a", 0, 0, 0], ["Sr", "2i", 0.0851, 0.8548, 0.6969], ["Sr", "2i", 0.1358, 0.7036, 0.3793], ["Sr", "2i", 0.2329, 0.5312, 0.0812], ["Sr", "2i", 0.3028, 0.3743, 0.7684], ["Sr", "2i", 0.375, 0.2279, 0.4733], ["Sr", "2i", 0.4776, 0.069, 0.1588], ["Ir", "2i", 0.1923, 0.1142, 0.7335]], "relaxed_in": "r²SCAN", "starting_structure": "a calculated one from the Open Quantum Materials Database"}, "values": {"filled_shells": null, "shares_at_the_fermi_level_percent": null}, "ground_state": {"method": "r²SCAN", "program": "our DFT code", "energy_above_hull_meV_per_atom": 11, "magnetic_order": "ferromagnetic", "kind_of_order_is_decided_in_this_method": false}, "notes_on_the_results": {"notes": ["A run for this analysis departs from the ground state's: a moment differs by 1.00 μB. So one of the two isn't converged, or they are in different states. For that reason its figures, which follow, don't count as the crystal's values. Filled states per atom, of the shells that this analysis covers, with their centre, and in brackets their mean energies around the 10% and the 90% mark: Ir 5d, 9.0 electrons at −1.83 eV (−1.97 to −1.43). Energies are from the Fermi level, and states are counted down to −12 eV. A shell may have gaps between its marks, and a little weight in a distant band can pull either one far out.", "A run for this analysis departs from the ground state's: a moment differs by 1.00 μB. So one of the two isn't converged, or they are in different states. For that reason its figures, which follow, don't count as the crystal's values. States at the Fermi level, per eV and per atom of each element: Sr 4d 0.645 and Ir 5d 0.083. So the states there are 77% Sr 4d, 2% Ir 5d and 21% in other orbitals. The d shell of Sr is wide enough to take in part of its neighbours' states, so its share can be too high. All the states, of both spins, per eV and atom: 0.725 at the Fermi level. Below it they average 0.790 over 0.3 eV and 0.711 over 1.5 eV, and above it 0.824 and 1.228. Within 1.5 eV of the Fermi level, and averaged over about 0.1 eV, that density is highest (2.00) at +1.15 eV. It is lowest (0.55) at −1.20 eV.", "The remaining notes are on the crystal's structure and ground state.", "The magnetic order is undecided, since a rougher run with opposed spins, which are slight within the atomic spheres, ended near or below parallel spins and wasn't followed up. DFT often gives a metal weak moments that the real one lacks, so this one's may not be real."]}, "run_times": {"this_property": ["Our DFT code, r²SCAN single point with density of states, 8 runs (15 atoms, 504-point k-mesh for the density of states, spin-polarised): from 12 min (80 k-points) to 43 min (288 k-points) on 16 vCPUs, summing to 3.4 h.", "Of these, the runs added for the analysis of the shells (methods run: r²SCAN) used 26 vCPU-hours.", "Of these, the runs added for the analysis of the Fermi level (methods run: r²SCAN) used 29 vCPU-hours.", "A calculation may also rest on runs that weren't added for it."]}}